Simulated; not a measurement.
{"material": "amorphous Al₇₅Ba₂₀Si₅ oxide", "family": "optical oxide films and glasses", "design": {"base": "Al", "second": "Ba", "second_percent": 20, "third": "Si", "third_percent": 5, "fourth": null, "fourth_percent": 0}, "nominal_atomic_percent": {"Al": 30.93, "Ba": 8.25, "O": 58.76, "Si": 2.06}, "method": "One cell of this glass, which learned potentials quenched from the melt and DFT then relaxed. One cell's values scatter about the glass's. Springs kept the hot anions from pairing. So fast a quench leaves more disorder than a real glass has, and the composition may really crystallise or unmix. VASP then calculated the cells in r²SCAN+rVV10 at one k-point, without spin. A cell counts as relaxed if no force is over 0.15 eV/Å. A learned potential proposes how the ions follow a strain or a field, and directions in which it slides are pinned. That can leave one cell's modulus a fifth too high. The moduli are Voigt's averages, an upper bound. Neighbours are counted within 1.32 times the cation's usual distance to its three nearest anions, and their means are over the cations. The mean bond length averages each kind of bond's median. The formation energy is from the elements' crystals and molecules, whose runs had their own cutoff and k-meshes, with no correction. The electrons' responses are plain r²SCAN's. The spectrum is of independent electrons on a finer mesh, with the empty bands raised by HSE06's shift. Tauc's line is fitted where α is 30,000 to 200,000 per cm, and no gap is given where it ends well below the cells' lowest transitions. The index is at 633 nm, from ε∞ in a finite field, with that spectrum's dispersion.", "check_against_measurements": {"summary": "Against measurements on dense films and bulk glasses of oxides and oxynitrides, this method's mean error, and its root-mean-square error in a change, were: density 1% low and 5% (45 cases); Young's modulus 18% low and 21% (29 cases); index 1% high and 3% (34 cases); dielectric constant κ 3% low and 37% (76 cases); Tauc gap 13% low and 23% (31 cases, and 1 with no value). Over amorphous materials of all sorts, they were 1% high and 2% for 50 bond lengths, and 1% high and 13% for 53 coordination numbers. No formation energy or thermal conductivity was compared.", "properties": {"density": {"bar": "met", "least_change_taken_as_resolved": "12%"}, "Young's modulus": {"bar": "missed, with an error in a change of 21% (23% among films), against a bar of 11% and 64% for predicting no change", "least_change_taken_as_resolved": "26%"}, "refractive index": {"bar": "missed, with an error in a change of 4.1% among films, against a bar of 3.5% and 19% for predicting no change", "least_change_taken_as_resolved": "7%"}, "dielectric constant κ": {"bar": "missed, with an error in a change of 37% (45% among films), against a bar of 15% and 90% for predicting no change", "least_change_taken_as_resolved": "57%"}, "Tauc gap": {"bar": "missed, with an error in a change of 23%, against a bar of 9% and 39% for predicting no change", "least_change_taken_as_resolved": "26%"}, "mean bond length": {"bar": "missed, with an error in a change of 2.7% among films, against a bar of 2% and 22% for predicting no change", "least_change_taken_as_resolved": "4%"}, "mean coordination number": {"bar": "missed, with an error in a change of 13% (15% among films), against a bar of 10% and 69% for predicting no change", "least_change_taken_as_resolved": "17%"}}}, "atoms_in_the_cell": {"Al": 30, "Ba": 8, "O": 57, "Si": 2}, "density_g_per_cm3": 3.479, "youngs_modulus_gpa": 82.116, "mean_coordination": 4.85, "mean_bond_length_angstrom": 2.129, "formation_energy_ev_per_atom": -3.227, "bulk_modulus_gpa": 76.993, "shear_modulus_gpa": 31.052, "failures": [], "structure_from_the_learned_potential": {"cubic_cell_side_angstrom": 11.127, "positions_angstrom": {"Al": [[7.619, 3.255, 6.525], [7.732, 9.73, 8.759], [10.412, 8.833, 7.601], [3.176, 8.348, 0.905], [1.083, 2.16, 9.558], [5.817, 3.037, 10.725], [3.889, 6.562, 3.094], [1.091, 9.464, 2.833], [8.094, 1.833, 9.441], [9.117, 1.666, 4.174], [4.991, 2.557, 4.975], [3.155, 7.408, 9.486], [1.432, 6.67, 7.032], [8.056, 4.666, 9.205], [10.756, 0.851, 1.847], [6.484, 10.957, 4.462], [10.381, 0.061, 9.645], [5.736, 5.441, 5.051], [1.431, 3.334, 1.413], [9.86, 7.619, 2.75], [8.112, 7.321, 11.005], [3.489, 1.653, 9.057], [4.664, 3.808, 2.386], [5.295, 6.006, 0.292], [0.705, 5.991, 3.011], [1.927, 10.201, 8.672], [7.33, 8.208, 4.306], [9.817, 10.28, 4.475], [2.824, 4.96, 5.189], [6.016, 0.809, 7.363]], "Ba": [[4.286, 4.497, 8.126], [0.297, 5.898, 10.308], [1.091, 2.029, 6.186], [8.748, 4.327, 1.473], [9.451, 6.033, 5.941], [3.554, 0.784, 1.506], [4.686, 8.543, 6.671], [7.851, 10.65, 1.002]], "O": [[0.143, 9.801, 8.869], [2.225, 0.536, 9.662], [4.332, 8.189, 3.566], [4.5, 1.502, 7.714], [1.318, 5.198, 6.063], [10.082, 5.986, 3.462], [3.188, 9.018, 8.791], [8.172, 0.106, 4.06], [6.287, 10.367, 8.008], [11.017, 7.197, 7.659], [0.538, 7.785, 2.805], [10.383, 0.774, 4.991], [1.102, 1.714, 2.06], [2.028, 8.07, 6.12], [10.925, 1.425, 8.701], [6.979, 6.646, 5.029], [5.835, 1.051, 5.559], [2.363, 5.873, 3.701], [5.017, 5.234, 3.434], [6.058, 3.819, 5.761], [7.342, 1.959, 7.749], [10.666, 10.368, 2.806], [5.503, 4.225, 0.898], [8.633, 3.02, 5.134], [1.951, 10.597, 6.913], [2.387, 6.277, 8.41], [10.411, 0.255, 0.24], [7.668, 8.845, 10.265], [2.24, 9.644, 1.606], [8.118, 4.629, 7.452], [6.981, 1.734, 10.835], [6.794, 8.535, 2.663], [4.215, 5.924, 5.83], [6.381, 4.23, 9.574], [0.978, 3.248, 10.853], [3.061, 3.501, 1.935], [5.292, 2.456, 3.269], [4.632, 6.554, 9.88], [8.723, 8.908, 7.604], [6.89, 6.431, 0.709], [8.631, 0.103, 9.338], [2.123, 7.657, 10.849], [10.884, 9.431, 5.908], [9.086, 8.555, 4.089], [9.355, 7.59, 1.121], [4.736, 9.23, 1.064], [3.947, 6.703, 1.371], [3.389, 3.287, 5.26], [4.291, 2.281, 10.436], [8.8, 6.071, 9.938], [5.407, 10.678, 3.089], [1.807, 10.031, 4.327], [2.27, 2.809, 8.444], [8.956, 3.297, 9.846], [9.437, 1.901, 2.454], [0.549, 4.829, 1.746], [6.552, 9.424, 5.258]], "Si": [[5.284, 9.113, 2.586], [1.425, 9.538, 5.789]]}}, "structure_relaxed_by_dft": {"cubic_cell_side_angstrom": 11.114, "positions_angstrom": {"Al": [[7.608, 3.261, 6.514], [7.714, 9.724, 8.75], [10.391, 8.817, 7.592], [3.169, 8.334, 0.903], [1.074, 2.153, 9.554], [5.826, 3.035, 10.718], [3.874, 6.556, 3.104], [1.09, 9.463, 2.826], [8.1, 1.835, 9.422], [9.102, 1.665, 4.168], [4.982, 2.548, 4.966], [3.158, 7.387, 9.481], [1.431, 6.659, 7.019], [8.062, 4.672, 9.185], [10.746, 0.849, 1.847], [6.47, 10.945, 4.453], [10.372, 0.053, 9.629], [5.723, 5.432, 5.046], [1.424, 3.332, 1.424], [9.845, 7.637, 2.738], [8.107, 7.326, 10.998], [3.489, 1.651, 9.057], [4.659, 3.805, 2.378], [5.298, 6.005, 0.31], [0.691, 5.992, 3.003], [1.925, 10.18, 8.671], [7.322, 8.2, 4.307], [9.803, 10.27, 4.479], [2.806, 4.947, 5.18], [6.009, 0.812, 7.351]], "Ba": [[4.29, 4.482, 8.122], [0.294, 5.856, 10.282], [1.107, 2.004, 6.191], [8.73, 4.309, 1.449], [9.449, 6.032, 5.911], [3.534, 0.786, 1.499], [4.689, 8.527, 6.681], [7.857, 10.632, 1.013]], "O": [[0.143, 9.782, 8.857], [2.223, 0.532, 9.651], [4.314, 8.185, 3.567], [4.503, 1.526, 7.71], [1.302, 5.185, 6.054], [10.047, 5.991, 3.428], [3.186, 9.0, 8.799], [8.158, 0.105, 4.057], [6.265, 10.364, 8.016], [11.004, 7.183, 7.649], [0.539, 7.784, 2.819], [10.369, 0.776, 4.989], [1.1, 1.718, 2.091], [2.025, 8.052, 6.105], [10.918, 1.411, 8.676], [6.973, 6.627, 5.01], [5.815, 1.046, 5.552], [2.348, 5.858, 3.693], [5.011, 5.226, 3.431], [6.045, 3.812, 5.754], [7.346, 1.953, 7.728], [10.648, 10.358, 2.804], [5.504, 4.225, 0.897], [8.613, 3.022, 5.12], [1.958, 10.575, 6.914], [2.4, 6.268, 8.387], [10.429, 0.267, 0.232], [7.637, 8.834, 10.247], [2.227, 9.633, 1.586], [8.108, 4.641, 7.432], [7.006, 1.748, 10.834], [6.784, 8.524, 2.664], [4.199, 5.914, 5.819], [6.395, 4.214, 9.559], [0.965, 3.228, 10.858], [3.057, 3.516, 1.918], [5.288, 2.45, 3.256], [4.637, 6.537, 9.879], [8.702, 8.897, 7.594], [6.897, 6.423, 0.723], [8.623, 0.099, 9.33], [2.121, 7.612, 10.845], [10.871, 9.421, 5.906], [9.076, 8.554, 4.093], [9.349, 7.654, 1.105], [4.727, 9.213, 1.054], [3.952, 6.697, 1.38], [3.382, 3.278, 5.246], [4.301, 2.274, 10.433], [8.799, 6.066, 9.944], [5.393, 10.669, 3.08], [1.805, 10.031, 4.32], [2.271, 2.817, 8.459], [8.977, 3.301, 9.806], [9.417, 1.888, 2.443], [0.532, 4.819, 1.749], [6.538, 9.414, 5.253]], "Si": [[5.272, 9.103, 2.582], [1.425, 9.525, 5.781]]}}, "run_times": ["melt and quench on the learned potential PET-MAD-S 1.6 (with VASP's single points, to correct its pressure), 6 runs (97 atoms): 3,511 to 10,864 s each on 4 vCPUs (AMD EPYC, Intel Xeon).", "r²SCAN+rVV10 relaxation in VASP, 6 runs (97 atoms): 221 to 686 s each on 16 vCPUs (AMD EPYC, Intel Xeon).", "r²SCAN response to a field in VASP, 4 runs (97 atoms): 1,077 to 2,407 s each on 16 vCPUs (AMD EPYC).", "r²SCAN+rVV10 force constants in VASP, 4 runs (97 atoms): 405 to 702 s each on 16 vCPUs (AMD EPYC, Intel Xeon).", "r²SCAN+rVV10 elastic constants in VASP, 6 runs (97 atoms): 728 to 1,331 s each on 16 vCPUs (AMD EPYC, Intel Xeon).", "HSE06 levels in VASP, 4 runs (97 atoms): 152 to 298 s each on 16 vCPUs (AMD EPYC).", "r²SCAN optical spectrum in VASP, 4 runs (97 atoms): 348 to 661 s each on 16 vCPUs (AMD EPYC, Intel Xeon)."]}